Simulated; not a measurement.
{"formula": "Ba3In2O6", "space_group": "I4/mmm", "property": "point defect", "of": {"defect": "interstitial In"}, "method": {"name": "HSE06 supercell at one k-point, with the atoms held where r²SCAN left them after a search in PBEsol, and corrected for its size", "program": "VASP 6.6.1, with our DFT code for the band gap and the permittivities, and pydefect 0.10.1 for the correction", "known_error": "This sort of defect wasn't checked systematically, but donors' levels deeper than 0.1 eV were 0.3 eV from measured ones on average, and anion vacancies' 0.5 eV."}, "notes": ["Charges from +3 to +1 were calculated, in a supercell of 99 atoms whose images lie 12.6 Å apart. There, at one mean-value k-point, away from Γ, VASP relaxed eight defect structures with PBEsol, and then, with r²SCAN, the best at each charge that the defect held. A relaxation stops, often at its first step in the second functional, once it is predicted to gain under 4 meV more in the first or 8 meV in the second, and that gain is counted. One that runs out of steps may have up to 50 meV left. The size correction (after Kumagai and Oba) uses a static permittivity of 17 to 25 by axis.", "Only its likeliest places were calculated, so a lower one may have been missed. Only the nearest neighbours are listed, so longer bonds may be left out.", "A shallow level's depth isn't the hybrid's own, since the model takes its mass and permittivity from the study in r²SCAN.", "The remaining notes are on the crystal's structure and ground state.", "The gap of an oxide of Zn, Cd, In or tetravalent Sn in r²SCAN is often half the real one."], "caution": "Some of these results are doubtful; see the notes after them.", "values": {"host_band_gap_eV": 2.1, "stable_charges": [3, 2, 1, 0], "further_charges_may_be_stable": true, "transition_levels": [{"charges": "+3/+2", "above_valence_band_eV": 2.0, "below_conduction_band_eV": 0.09, "kind": "shallow donor"}, {"charges": "+2/+1", "above_valence_band_eV": 2.05, "below_conduction_band_eV": 0.04, "kind": "shallow donor"}, {"charges": "+1/0", "above_valence_band_eV": 2.09, "below_conduction_band_eV": 0.01, "kind": "shallow donor"}]}, "structure": {"cell": {"a": 4.203, "c": 21.653}, "sites": [["Ba", "2a", 0, 0, 0], ["Ba", "4e", 0, 0, 0.1831], ["In", "4e", 0, 0, 0.3977], ["O", "4e", 0, 0, 0.3016], ["O", "8g", 0, 0.5, 0.084]], "relaxed_in": "r²SCAN", "starting_structure": "a measured one from the Crystallography Open Database"}, "ground_state": {"method": "r²SCAN", "program": "our DFT code", "energy_above_hull_meV_per_atom": 0, "magnetic_order": "none"}, "notes_on_the_results": {"notes": ["VASP then ran HSE06 on two of the defect's structures and on the perfect cell, with the atoms held. Those are the states that were stable in r²SCAN or might become so, and the hybrid hasn't tested any other charge. The valence-band top is the perfect cell's highest level, moved by r²SCAN's step from its k-point to the true top, and the gap of 2.1 eV is HSE06's by our DFT code.", "As the Fermi level rises through the gap, the defect's charge goes from +3 to +2, then +1, then 0. (+3/+2) is shallow: no deeper state of its electron was found, and a hydrogen-like model with a calculated band mass of 0.37 free-electron masses binds it by roughly 0.094 eV. (+2/+1) is shallow: no deeper state of its electron was found, and a hydrogen-like model with a calculated band mass of 0.37 free-electron masses binds it by roughly 0.042 eV. (+1/0) is shallow: no supercell had that charge, and a hydrogen-like model with a calculated band mass of 0.37 free-electron masses binds it by roughly 0.01 eV. No negative state was found to be stable in the gap.", "Counting from the valence-band top, the study from r²SCAN's energies, in the same gap, has (+3/+2) shallow, about 0.094 eV from the conduction-band bottom by a hydrogen-like model; (+2/+1) shallow, about 0.042 eV from the conduction-band bottom by a hydrogen-like model; (+1/0) shallow, about 0.01 eV from the conduction-band bottom by a hydrogen-like model.", "At a charge of +3, it has 4 O at 2.08 Å.", "In HSE06 some of the charge is in a band at a charge of +2, so that state is left out.", "No run was made at a charge of 0, so a deeper state there isn't ruled out. No run was made at a negative charge, since the search stops where PBEsol shows no level of the defect's own for more electrons, so such a state isn't ruled out.", "These further numbers aren't settled. A state at a charge of +2 isn't counted, since some of the charge is in a band. If it is counted, then by HSE06's own states, at +3 and +2, (+3/+2) lies 0.12 eV inside the conduction band. The energy of so spread an electron depends on the cell. At its one k-point, the perfect crystal's lowest empty level lies 0.40 eV above the conduction-band bottom, and the electron gains up to 0.08 eV by exchange with itself."]}, "run_times": {"this_property": ["Our DFT code, r²SCAN single point (11 atoms, 64 k-points): 6 s on 4 vCPUs (AMD EPYC).", "Our DFT code, HSE06 single point with band energies (11 atoms, 147 k-points, bands at 2 k-points): 84 s on 16 vCPUs (AMD EPYC).", "Our DFT code, r²SCAN single point with band energies (11 atoms, 147 k-points, bands at 4 k-points): 22 s on 4 vCPUs (Intel Xeon).", "Our DFT code, r²SCAN DFPT Γ-point phonons, permittivity and Born charges with their ground state (11 atoms, 100 k-points, further k-points of its own for the field's response): 35 s on 16 vCPUs (AMD EPYC).", "pydefect, finite-size charge corrections, 16 runs: 2 to 3 s each on 4 vCPUs, summing to 40 s.", "Its runs, timed or not, include those on the perfect crystal, and the semilocal search for the defect's structures."]}}